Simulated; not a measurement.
{"material": "amorphous Tm₂O₃ on 4H-SiC", "family": "amorphous insulators on GaN and silicon carbide", "design": {"channel": "4H-SiC", "host": "Tm", "guest": null, "share": 0.5, "nitrogen": 0}, "what": "one periodic stack of amorphous Tm₂O₃ and 4H-SiC(0001), with two interfaces", "formula": "Tm36C120H24O66Si120", "method": "Quenched from the melt with the learned potential PET-MAD, and partly relaxed in r²SCAN (our DFT code) with the channel's inner planes held. The barriers use this stack's line-up, HSE06 edges for the channel, and dielectric-dependent PBE0 edges for the vibrating glass. The channel is two mirrored halves, whose backs are capped with hydrogen and face each other across a gap.", "check_against_measurements": {"summary": "Barriers for holes were compared with 18 photoemission values from three groups, mostly of simple oxides on GaN. A change of insulator within one group's values was 0.63 eV off, against 1.03 eV for predicting no change, but among the metal oxides alone it was hardly better than predicting no change. Barriers for electrons failed the same check (1.6 eV off, no better than no change), and oxynitrides, the interface's own dipole and the other properties are unchecked.", "properties": {"barrier for holes": {"bar": "missed, with an error in a change of 0.63 eV, where 0.5 was allowed and predicting no change gives 1.03", "least_change_taken_as_resolved": "0.65 eV"}}, "failed": {"barrier for electrons": "an error in a change of 1.63 eV, against a bar of 0.50 and 1.60 for predicting no change"}}, "known_limit": "Against 12 measured cases on GaN and SiC, ten of this method's conduction edges were within about 0.8 eV, as often high as low. MgO's was about 3 eV too low, and that of an oxide of Al and Ti 1.5 eV too high. So a change in the barrier for electrons between insulators was no better than predicting none. Where our DFT code holds a lanthanide's 4f shell in the core, it uses pslibrary's PAW files with an added f projector. That projector was set by agreement with VASP, so a repeat in VASP isn't wholly independent.", "caveats": ["The learned potential treated Tm as Lu. DFT has Tm with its 4f shell in the core, so the edges leave out any 4f levels.", "By our own rule, a cell is partly crystallised if its cations' strongest Bragg peak is over half a perfect crystal's. Glassy ones have 0.15 to 0.4 of it, and some lie between.", "The hybrid's gaps of these glasses can miss those of real films by about 2 eV either way. Silica's is 9.9 eV against a measured 8.9 (Afanas'ev and Stesmans, 2000), and MgO's barriers on GaN are 2.3 eV for holes and 0.1 for electrons, against a measured 1.2 and 2.8 (Supardan and colleagues, 2019)."], "quench_ps": 13.8, "partly_crystallised": false, "strongest_bragg_peak_of_the_cations": 0.375, "barriers_ev": {"electrons": -0.321, "holes": 2.844}, "r2scan_gap_at_one_k_point_ev": 1.69, "largest_force_left_ev_angstrom": 0.126, "structure_from_learned_potential": {"lattice_angstrom": [[9.228, 5.328, 0.0], [-9.228, 5.328, 0.0], [0.0, 0.0, 44.595]], "sites_fractional": [["Si", 0.9996, 0.4963, 0.6138], ["Si", 0.1698, 0.8345, 0.6144], ["Si", 0.0026, 0.9989, 0.6143], ["Si", 0.1646, 0.3309, 0.6148], ["Si", 0.3369, 0.6692, 0.6129], ["Si", 0.3333, 0.1681, 0.6138], ["Si", 0.499, 0.5007, 0.6151], ["Si", 0.6675, 0.8381, 0.6153], ["Si", 0.5017, 0.0035, 0.6154], ["Si", 0.6656, 0.3335, 0.6152], ["Si", 0.8388, 0.6669, 0.6156], ["Si", 0.8348, 0.1657, 0.6134], ["C", 0.1669, 0.6659, 0.6005], ["C", 0.335, 0.0016, 0.6004], ["C", 0.1667, 0.1663, 0.6], ["C", 0.3334, 0.4992, 0.6004], ["C", 0.5028, 0.8372, 0.6], ["C", 0.501, 0.3356, 0.6007], ["C", 0.6687, 0.6686, 0.6023], ["C", 0.835, 0.9991, 0.6004], ["C", 0.6679, 0.1686, 0.6006], ["C", 0.8332, 0.499, 0.6007], ["C", 0.0021, 0.8326, 0.6003], ["C", 0.0004, 0.332, 0.5996], ["Si", 0.1664, 0.6665, 0.558], ["Si", 0.3336, 0.0002, 0.5581], ["Si", 0.1665, 0.1666, 0.558], ["Si", 0.3333, 0.4995, 0.5581], ["Si", 0.5009, 0.8344, 0.558], ["Si", 0.5003, 0.3339, 0.5582], ["Si", 0.667, 0.6671, 0.5588], ["Si", 0.8334, 0.9995, 0.558], ["Si", 0.6667, 0.1671, 0.5582], ["Si", 0.833, 0.4997, 0.5583], ["Si", 0.0002, 0.8331, 0.5581], ["Si", 0.0001, 0.3331, 0.5577], ["C", 0.1667, 0.5, 0.5441], ["C", 0.3333, 0.8333, 0.5441], ["C", 0.1667, 1.0, 0.5441], ["C", 0.3333, 0.3333, 0.5441], ["C", 0.5, 0.6667, 0.5441], ["C", 0.5, 0.1667, 0.5441], ["C", 0.6667, 0.5, 0.5441], ["C", 0.8333, 0.8333, 0.5441], ["C", 0.6667, 1.0, 0.5441], ["C", 0.8333, 0.3333, 0.5441], ["C", 0.0, 0.6667, 0.5441], ["C", 0.0, 0.1667, 0.5441], ["Si", 0.1667, 0.5, 0.5016], ["Si", 0.3333, 0.8333, 0.5016], ["Si", 0.1667, 1.0, 0.5016], ["Si", 0.3333, 0.3333, 0.5016], ["Si", 0.5, 0.6667, 0.5016], ["Si", 0.5, 0.1667, 0.5016], ["Si", 0.6667, 0.5, 0.5016], ["Si", 0.8333, 0.8333, 0.5016], ["Si", 0.6667, 1.0, 0.5016], ["Si", 0.8333, 0.3333, 0.5016], ["Si", 0.0, 0.6667, 0.5016], ["Si", 0.0, 0.1667, 0.5016], ["C", 0.1667, 0.6667, 0.4874], ["C", 0.3333, 0.0, 0.4874], ["C", 0.1667, 0.1667, 0.4874], ["C", 0.3333, 0.5, 0.4874], ["C", 0.5, 0.8333, 0.4874], ["C", 0.5, 0.3333, 0.4874], ["C", 0.6667, 0.6667, 0.4874], ["C", 0.8333, 0.0, 0.4874], ["C", 0.6667, 0.1667, 0.4874], ["C", 0.8333, 0.5, 0.4874], ["C", 0.0, 0.8333, 0.4874], ["C", 0.0, 0.3333, 0.4874], ["Si", 0.1667, 0.6667, 0.4451], ["Si", 0.3333, 0.0, 0.4451], ["Si", 0.1667, 0.1667, 0.4451], ["Si", 0.3333, 0.5, 0.4451], ["Si", 0.5, 0.8333, 0.4451], ["Si", 0.5, 0.3333, 0.4451], ["Si", 0.6667, 0.6667, 0.4451], ["Si", 0.8333, 0.0, 0.4451], ["Si", 0.6667, 0.1667, 0.4451], ["Si", 0.8333, 0.5, 0.4451], ["Si", 0.0, 0.8333, 0.4451], ["Si", 0.0, 0.3333, 0.4451], ["C", 1.0, 0.5, 0.4311], ["C", 0.1667, 0.8333, 0.4311], ["C", 0.0, 0.0, 0.4311], ["C", 0.1667, 0.3333, 0.4311], ["C", 0.3333, 0.6667, 0.4311], ["C", 0.3333, 0.1667, 0.4311], ["C", 0.5, 0.5, 0.4311], ["C", 0.6667, 0.8333, 0.4311], ["C", 0.5, 1.0, 0.4311], ["C", 0.6667, 0.3333, 0.4311], ["C", 0.8333, 0.6667, 0.4311], ["C", 0.8333, 0.1667, 0.4311], ["Si", 1.0, 0.5, 0.3887], ["Si", 0.1667, 0.8333, 0.3887], ["Si", 0.0, 0.0, 0.3887], ["Si", 0.1667, 0.3333, 0.3887], ["Si", 0.3333, 0.6667, 0.3887], ["Si", 0.3333, 0.1667, 0.3887], ["Si", 0.5, 0.5, 0.3887], ["Si", 0.6667, 0.8333, 0.3887], ["Si", 0.5, 1.0, 0.3887], ["Si", 0.6667, 0.3333, 0.3887], ["Si", 0.8333, 0.6667, 0.3887], ["Si", 0.8333, 0.1667, 0.3887], ["C", 0.1667, 0.6667, 0.3745], ["C", 0.3333, 0.0, 0.3745], ["C", 0.1667, 0.1667, 0.3745], ["C", 0.3333, 0.5, 0.3745], ["C", 0.5, 0.8333, 0.3745], ["C", 0.5, 0.3333, 0.3745], ["C", 0.6667, 0.6667, 0.3745], ["C", 0.8333, 0.0, 0.3745], ["C", 0.6667, 0.1667, 0.3745], ["C", 0.8333, 0.5, 0.3745], ["C", 0.0, 0.8333, 0.3745], ["C", 0.0, 0.3333, 0.3745], ["H", 0.1667, 0.6667, 0.3505], ["H", 0.3333, 0.0, 0.3505], ["H", 0.1667, 0.1667, 0.3505], ["H", 0.3333, 0.5, 0.3505], ["H", 0.5, 0.8333, 0.3505], ["H", 0.5, 0.3333, 0.3505], ["H", 0.6667, 0.6667, 0.3505], ["H", 0.8333, 0.0, 0.3505], ["H", 0.6667, 0.1667, 0.3505], ["H", 0.8333, 0.5, 0.3505], ["H", 0.0, 0.8333, 0.3505], ["H", 0.0, 0.3333, 0.3505], ["Si", 0.0022, 0.5021, 0.9991], ["Si", 0.1671, 0.8354, 0.0002], ["Si", 0.9987, 0.0036, 0.9997], ["Si", 0.1623, 0.3327, 0.0], ["Si", 0.3345, 0.6657, 0.0001], ["Si", 0.3338, 0.1687, 0.9981], ["Si", 0.4982, 0.4995, 0.9994], ["Si", 0.6654, 0.8386, 0.0004], ["Si", 0.4955, 0.9979, 0.9999], ["Si", 0.6695, 0.3351, 0.9998], ["Si", 0.8331, 0.6666, 0.9994], ["Si", 0.83, 0.1682, 0.0002], ["C", 0.1686, 0.6689, 0.0138], ["C", 0.3314, 0.0019, 0.0141], ["C", 0.1671, 0.1681, 0.0134], ["C", 0.3317, 0.4984, 0.0139], ["C", 0.4976, 0.8333, 0.0145], ["C", 0.5007, 0.3346, 0.0133], ["C", 0.6661, 0.6678, 0.0132], ["C", 0.8332, 0.0025, 0.0145], ["C", 0.6628, 0.1656, 0.0141], ["C", 0.8348, 0.5022, 0.0138], ["C", 0.9988, 0.8346, 0.0132], ["C", 0.9984, 0.3345, 0.0144], ["Si", 0.1672, 0.6671, 0.0562], ["Si", 0.333, 0.0006, 0.0563], ["Si", 0.1669, 0.1669, 0.0561], ["Si", 0.333, 0.4996, 0.0563], ["Si", 0.4994, 0.8334, 0.0566], ["Si", 0.5, 0.3334, 0.0559], ["Si", 0.6666, 0.6666, 0.056], ["Si", 0.8335, 0.0006, 0.0565], ["Si", 0.6658, 0.1664, 0.0563], ["Si", 0.8336, 0.5004, 0.0562], ["Si", 0.9996, 0.8335, 0.0561], ["Si", 0.9997, 0.3336, 0.0564], ["C", 0.1667, 0.5, 0.0705], ["C", 0.3333, 0.8333, 0.0705], ["C", 0.1667, 1.0, 0.0705], ["C", 0.3333, 0.3333, 0.0705], ["C", 0.5, 0.6667, 0.0705], ["C", 0.5, 0.1667, 0.0705], ["C", 0.6667, 0.5, 0.0705], ["C", 0.8333, 0.8333, 0.0705], ["C", 0.6667, 1.0, 0.0705], ["C", 0.8333, 0.3333, 0.0705], ["C", 0.0, 0.6667, 0.0705], ["C", 0.0, 0.1667, 0.0705], ["Si", 0.1667, 0.5, 0.1129], ["Si", 0.3333, 0.8333, 0.1129], ["Si", 0.1667, 1.0, 0.1129], ["Si", 0.3333, 0.3333, 0.1129], ["Si", 0.5, 0.6667, 0.1129], ["Si", 0.5, 0.1667, 0.1129], ["Si", 0.6667, 0.5, 0.1129], ["Si", 0.8333, 0.8333, 0.1129], ["Si", 0.6667, 1.0, 0.1129], ["Si", 0.8333, 0.3333, 0.1129], ["Si", 0.0, 0.6667, 0.1129], ["Si", 0.0, 0.1667, 0.1129], ["C", 0.1667, 0.6667, 0.1271], ["C", 0.3333, 0.0, 0.1271], ["C", 0.1667, 0.1667, 0.1271], ["C", 0.3333, 0.5, 0.1271], ["C", 0.5, 0.8333, 0.1271], ["C", 0.5, 0.3333, 0.1271], ["C", 0.6667, 0.6667, 0.1271], ["C", 0.8333, 0.0, 0.1271], ["C", 0.6667, 0.1667, 0.1271], ["C", 0.8333, 0.5, 0.1271], ["C", 0.0, 0.8333, 0.1271], ["C", 0.0, 0.3333, 0.1271], ["Si", 0.1667, 0.6667, 0.1694], ["Si", 0.3333, 0.0, 0.1694], ["Si", 0.1667, 0.1667, 0.1694], ["Si", 0.3333, 0.5, 0.1694], ["Si", 0.5, 0.8333, 0.1694], ["Si", 0.5, 0.3333, 0.1694], ["Si", 0.6667, 0.6667, 0.1694], ["Si", 0.8333, 0.0, 0.1694], ["Si", 0.6667, 0.1667, 0.1694], ["Si", 0.8333, 0.5, 0.1694], ["Si", 0.0, 0.8333, 0.1694], ["Si", 0.0, 0.3333, 0.1694], ["C", 1.0, 0.5, 0.1834], ["C", 0.1667, 0.8333, 0.1834], ["C", 0.0, 0.0, 0.1834], ["C", 0.1667, 0.3333, 0.1834], ["C", 0.3333, 0.6667, 0.1834], ["C", 0.3333, 0.1667, 0.1834], ["C", 0.5, 0.5, 0.1834], ["C", 0.6667, 0.8333, 0.1834], ["C", 0.5, 1.0, 0.1834], ["C", 0.6667, 0.3333, 0.1834], ["C", 0.8333, 0.6667, 0.1834], ["C", 0.8333, 0.1667, 0.1834], ["Si", 1.0, 0.5, 0.2258], ["Si", 0.1667, 0.8333, 0.2258], ["Si", 0.0, 0.0, 0.2258], ["Si", 0.1667, 0.3333, 0.2258], ["Si", 0.3333, 0.6667, 0.2258], ["Si", 0.3333, 0.1667, 0.2258], ["Si", 0.5, 0.5, 0.2258], ["Si", 0.6667, 0.8333, 0.2258], ["Si", 0.5, 1.0, 0.2258], ["Si", 0.6667, 0.3333, 0.2258], ["Si", 0.8333, 0.6667, 0.2258], ["Si", 0.8333, 0.1667, 0.2258], ["C", 0.1667, 0.6667, 0.24], ["C", 0.3333, 0.0, 0.24], ["C", 0.1667, 0.1667, 0.24], ["C", 0.3333, 0.5, 0.24], ["C", 0.5, 0.8333, 0.24], ["C", 0.5, 0.3333, 0.24], ["C", 0.6667, 0.6667, 0.24], ["C", 0.8333, 0.0, 0.24], ["C", 0.6667, 0.1667, 0.24], ["C", 0.8333, 0.5, 0.24], ["C", 0.0, 0.8333, 0.24], ["C", 0.0, 0.3333, 0.24], ["H", 0.1667, 0.6667, 0.264], ["H", 0.3333, 0.0, 0.264], ["H", 0.1667, 0.1667, 0.264], ["H", 0.3333, 0.5, 0.264], ["H", 0.5, 0.8333, 0.264], ["H", 0.5, 0.3333, 0.264], ["H", 0.6667, 0.6667, 0.264], ["H", 0.8333, 0.0, 0.264], ["H", 0.6667, 0.1667, 0.264], ["H", 0.8333, 0.5, 0.264], ["H", 0.0, 0.8333, 0.264], ["H", 0.0, 0.3333, 0.264], ["Tm", 0.426, 0.0581, 0.7488], ["O", 0.2263, 0.6373, 0.7012], ["O", 0.4084, 0.396, 0.7728], ["Tm", 0.0096, 0.8514, 0.934], ["Tm", 0.2944, 0.498, 0.6799], ["Tm", 0.0537, 0.6594, 0.6832], ["Tm", 0.0738, 0.5681, 0.8001], ["O", 0.1724, 0.8369, 0.6511], ["O", 0.8286, 0.172, 0.9641], ["O", 0.4982, 0.674, 0.7051], ["O", 0.4906, 0.6031, 0.8391], ["O", 0.3539, 0.39, 0.712], ["O", 0.1913, 0.5365, 0.8352], ["O", 0.1671, 0.8371, 0.9628], ["O", 0.6503, 0.5054, 0.7094], ["O", 0.9909, 0.6643, 0.9068], ["Tm", 0.5984, 0.8998, 0.8038], ["Tm", 0.0829, 0.3896, 0.8756], ["O", 0.0081, 0.5078, 0.9632], ["O", 0.338, 0.659, 0.9629], ["O", 0.2233, 0.7573, 0.778], ["Tm", 0.6915, 0.7908, 0.8696], ["O", 0.8333, 0.6687, 0.9617], ["Tm", 0.3612, 0.6951, 0.8621], ["O", 0.407, 0.2126, 0.8588], ["Tm", 0.343, 0.4997, 0.8029], ["Tm", 0.8965, 0.0524, 0.6845], ["O", 0.7783, 0.6666, 0.7629], ["Tm", 0.4733, 0.8427, 0.682], ["O", 0.9906, 0.4835, 0.6505], ["Tm", 0.9679, 0.8952, 0.7409], ["O", 0.4323, 0.9835, 0.9055], ["O", 0.4781, 0.9876, 0.9633], ["O", 0.6135, 0.2635, 0.7558], ["Tm", 0.8249, 0.3156, 0.6782], ["O", 0.9115, 0.48, 0.7111], ["Tm", 0.2447, 0.2217, 0.7447], ["O", 0.367, 0.1404, 0.712], ["O", 0.4529, 0.9026, 0.7273], ["Tm", 0.7785, 0.4789, 0.7436], ["O", 0.6414, 0.3548, 0.9031], ["O", 0.8239, 0.8633, 0.9086], ["Tm", 0.777, 0.6505, 0.8121], ["O", 0.1823, 0.2982, 0.9021], ["Tm", 0.9592, 0.0672, 0.8131], ["Tm", 0.5394, 0.5708, 0.742], ["Tm", 0.4846, 0.3239, 0.683], ["O", 0.1546, 0.3297, 0.9629], ["O", 0.0095, 0.998, 0.6509], ["Tm", 0.6678, 0.6947, 0.9389], ["O", 0.8491, 0.6662, 0.6523], ["O", 0.1251, 0.9652, 0.8954], ["O", 0.5036, 0.0054, 0.6516], ["O", 0.7798, 0.1164, 0.7935], ["Tm", 0.5092, 0.1753, 0.9358], ["O", 0.0688, 0.8229, 0.7119], ["O", 0.6794, 0.3359, 0.9631], ["O", 0.3444, 0.1736, 0.9615], ["O", 0.8385, 0.1627, 0.65], ["Tm", 0.5822, 0.4395, 0.8674], ["O", 0.9986, 0.0108, 0.9627], ["Tm", 0.2162, 0.9165, 0.8063], ["O", 0.0793, 0.0887, 0.7112], ["Tm", 0.8581, 0.4513, 0.9283], ["Tm", 0.4551, 0.0358, 0.8611], ["O", 0.6587, 0.33, 0.6526], ["O", 0.6689, 0.4236, 0.8239], ["Tm", 0.1909, 0.1477, 0.8694], ["Tm", 0.9747, 0.1722, 0.9353], ["O", 0.3339, 0.1731, 0.6504], ["O", 0.0278, 0.1273, 0.7684], ["O", 0.4935, 0.5048, 0.9622], ["Tm", 0.9404, 0.2651, 0.7565], ["Tm", 0.1824, 0.0077, 0.6812], ["O", 0.8795, 0.4139, 0.7793], ["O", 0.9149, 0.306, 0.9055], ["O", 0.8025, 0.8571, 0.7102], ["O", 0.2633, 0.8385, 0.8505], ["O", 0.7852, 0.6626, 0.8604], ["Tm", 0.0293, 0.7799, 0.8662], ["O", 0.4948, 0.5007, 0.6527], ["O", 0.5289, 0.6156, 0.8994], ["O", 0.8592, 0.1939, 0.713], ["Tm", 0.6726, 0.2539, 0.7999], ["O", 0.6601, 0.8459, 0.9643], ["O", 0.1595, 0.3294, 0.6509], ["Tm", 0.319, 0.482, 0.9326], ["O", 0.9981, 0.7071, 0.8168], ["O", 0.0906, 0.9865, 0.8332], ["Tm", 0.3123, 0.6897, 0.7447], ["O", 0.1622, 0.4636, 0.7691], ["O", 0.4744, 0.0358, 0.8037], ["Tm", 0.6925, 0.6869, 0.6788], ["O", 0.768, 0.859, 0.8198], ["O", 0.2485, 0.601, 0.9018], ["O", 0.5596, 0.8982, 0.8516], ["O", 0.4781, 0.6944, 0.776], ["O", 0.3481, 0.6758, 0.6492], ["Tm", 0.3082, 0.8032, 0.935], ["O", 0.2187, 0.0235, 0.7659], ["O", 0.6686, 0.8486, 0.6528], ["O", 0.0658, 0.2312, 0.8444]]}, "structure_after_r2scan": {"lattice_angstrom": [[9.228, 5.328, 0.0], [-9.228, 5.328, 0.0], [0.0, 0.0, 44.595]], "sites_fractional": [["Si", 0.999, 0.4949, 0.6137], ["Si", 0.1699, 0.8337, 0.6144], ["Si", 0.0023, 0.9984, 0.6139], ["Si", 0.1635, 0.3294, 0.6147], ["Si", 0.3365, 0.6682, 0.6128], ["Si", 0.3324, 0.1667, 0.6136], ["Si", 0.4978, 0.4993, 0.615], ["Si", 0.6674, 0.8379, 0.6154], ["Si", 0.5016, 0.0031, 0.6155], ["Si", 0.6651, 0.3326, 0.615], ["Si", 0.8397, 0.6661, 0.6157], ["Si", 0.8347, 0.1652, 0.6131], ["C", 0.1665, 0.665, 0.6006], ["C", 0.3348, 0.0007, 0.6005], ["C", 0.1664, 0.1656, 0.5999], ["C", 0.3327, 0.4983, 0.6005], ["C", 0.5025, 0.8366, 0.6003], ["C", 0.5003, 0.3345, 0.6008], ["C", 0.6687, 0.6679, 0.6029], ["C", 0.8346, 0.9985, 0.6004], ["C", 0.6677, 0.1679, 0.6007], ["C", 0.8329, 0.4982, 0.6008], ["C", 0.0021, 0.832, 0.6004], ["C", 0.0001, 0.3313, 0.5995], ["Si", 0.1663, 0.6663, 0.5581], ["Si", 0.3335, 0.9999, 0.5582], ["Si", 0.1664, 0.1664, 0.5579], ["Si", 0.3331, 0.4992, 0.5581], ["Si", 0.5009, 0.8344, 0.5581], ["Si", 0.5001, 0.3337, 0.5582], ["Si", 0.667, 0.667, 0.559], ["Si", 0.8333, 0.9994, 0.558], ["Si", 0.6666, 0.1669, 0.5583], ["Si", 0.833, 0.4995, 0.5583], ["Si", 0.0004, 0.8329, 0.5582], ["Si", 0.0001, 0.333, 0.5577], ["C", 0.1667, 0.5, 0.5441], ["C", 0.3333, 0.8333, 0.5441], ["C", 0.1667, 1.0, 0.5441], ["C", 0.3333, 0.3333, 0.5441], ["C", 0.5, 0.6667, 0.5441], ["C", 0.5, 0.1667, 0.5441], ["C", 0.6667, 0.5, 0.5441], ["C", 0.8333, 0.8333, 0.5441], ["C", 0.6667, 1.0, 0.5441], ["C", 0.8333, 0.3333, 0.5441], ["C", 0.0, 0.6667, 0.5441], ["C", 0.0, 0.1667, 0.5441], ["Si", 0.1667, 0.5, 0.5016], ["Si", 0.3333, 0.8333, 0.5016], ["Si", 0.1667, 1.0, 0.5016], ["Si", 0.3333, 0.3333, 0.5016], ["Si", 0.5, 0.6667, 0.5016], ["Si", 0.5, 0.1667, 0.5016], ["Si", 0.6667, 0.5, 0.5016], ["Si", 0.8333, 0.8333, 0.5016], ["Si", 0.6667, 1.0, 0.5016], ["Si", 0.8333, 0.3333, 0.5016], ["Si", 0.0, 0.6667, 0.5016], ["Si", 0.0, 0.1667, 0.5016], ["C", 0.1667, 0.6667, 0.4874], ["C", 0.3333, 0.0, 0.4874], ["C", 0.1667, 0.1667, 0.4874], ["C", 0.3333, 0.5, 0.4874], ["C", 0.5, 0.8333, 0.4874], ["C", 0.5, 0.3333, 0.4874], ["C", 0.6667, 0.6667, 0.4874], ["C", 0.8333, 0.0, 0.4874], ["C", 0.6667, 0.1667, 0.4874], ["C", 0.8333, 0.5, 0.4874], ["C", 0.0, 0.8333, 0.4874], ["C", 0.0, 0.3333, 0.4874], ["Si", 0.1667, 0.6667, 0.4451], ["Si", 0.3333, 0.0, 0.4451], ["Si", 0.1667, 0.1667, 0.4451], ["Si", 0.3333, 0.5, 0.4451], ["Si", 0.5, 0.8333, 0.4451], ["Si", 0.5, 0.3333, 0.4451], ["Si", 0.6667, 0.6667, 0.4451], ["Si", 0.8333, 0.0, 0.4451], ["Si", 0.6667, 0.1667, 0.4451], ["Si", 0.8333, 0.5, 0.4451], ["Si", 0.0, 0.8333, 0.4451], ["Si", 0.0, 0.3333, 0.4451], ["C", 1.0, 0.5, 0.4311], ["C", 0.1667, 0.8333, 0.4311], ["C", 0.0, 0.0, 0.4311], ["C", 0.1667, 0.3333, 0.4311], ["C", 0.3333, 0.6667, 0.4311], ["C", 0.3333, 0.1667, 0.4311], ["C", 0.5, 0.5, 0.4311], ["C", 0.6667, 0.8333, 0.4311], ["C", 0.5, 1.0, 0.4311], ["C", 0.6667, 0.3333, 0.4311], ["C", 0.8333, 0.6667, 0.4311], ["C", 0.8333, 0.1667, 0.4311], ["Si", 1.0, 0.5, 0.3887], ["Si", 0.1667, 0.8333, 0.3887], ["Si", 0.0, 0.0, 0.3887], ["Si", 0.1667, 0.3333, 0.3887], ["Si", 0.3333, 0.6667, 0.3887], ["Si", 0.3333, 0.1667, 0.3887], ["Si", 0.5, 0.5, 0.3887], ["Si", 0.6667, 0.8333, 0.3887], ["Si", 0.5, 1.0, 0.3887], ["Si", 0.6667, 0.3333, 0.3887], ["Si", 0.8333, 0.6667, 0.3887], ["Si", 0.8333, 0.1667, 0.3887], ["C", 0.1667, 0.6667, 0.3745], ["C", 0.3333, 0.0, 0.3745], ["C", 0.1667, 0.1667, 0.3745], ["C", 0.3333, 0.5, 0.3745], ["C", 0.5, 0.8333, 0.3745], ["C", 0.5, 0.3333, 0.3745], ["C", 0.6667, 0.6667, 0.3745], ["C", 0.8333, 0.0, 0.3745], ["C", 0.6667, 0.1667, 0.3745], ["C", 0.8333, 0.5, 0.3745], ["C", 0.0, 0.8333, 0.3745], ["C", 0.0, 0.3333, 0.3745], ["H", 0.1667, 0.6667, 0.3505], ["H", 0.3333, 0.0, 0.3505], ["H", 0.1667, 0.1667, 0.3505], ["H", 0.3333, 0.5, 0.3505], ["H", 0.5, 0.8333, 0.3505], ["H", 0.5, 0.3333, 0.3505], ["H", 0.6667, 0.6667, 0.3505], ["H", 0.8333, 0.0, 0.3505], ["H", 0.6667, 0.1667, 0.3505], ["H", 0.8333, 0.5, 0.3505], ["H", 0.0, 0.8333, 0.3505], ["H", 0.0, 0.3333, 0.3505], ["Si", 0.0014, 0.5014, 0.9994], ["Si", 0.1675, 0.8348, 0.0007], ["Si", 0.9987, 0.0026, 0.0006], ["Si", 0.1596, 0.3297, 0.0004], ["Si", 0.3337, 0.6656, 0.0009], ["Si", 0.333, 0.168, 0.9986], ["Si", 0.4981, 0.4998, 0.9992], ["Si", 0.6653, 0.8388, 0.0009], ["Si", 0.4957, 0.9982, 0.0003], ["Si", 0.6688, 0.3342, 0.0002], ["Si", 0.8325, 0.6665, 0.9994], ["Si", 0.8297, 0.1675, 0.0005], ["C", 0.1677, 0.6681, 0.014], ["C", 0.3314, 0.0016, 0.0143], ["C", 0.1666, 0.1671, 0.0138], ["C", 0.3306, 0.4971, 0.0136], ["C", 0.4975, 0.8333, 0.0147], ["C", 0.5005, 0.3349, 0.0131], ["C", 0.6656, 0.6677, 0.0131], ["C", 0.8331, 0.0021, 0.0147], ["C", 0.6629, 0.1653, 0.0143], ["C", 0.8341, 0.5018, 0.0137], ["C", 0.9988, 0.8337, 0.0133], ["C", 0.9975, 0.3339, 0.0145], ["Si", 0.1669, 0.6669, 0.0564], ["Si", 0.333, 0.0005, 0.0564], ["Si", 0.1669, 0.1667, 0.0563], ["Si", 0.3327, 0.4991, 0.0563], ["Si", 0.4993, 0.8335, 0.0567], ["Si", 0.4999, 0.3335, 0.0559], ["Si", 0.6665, 0.6664, 0.056], ["Si", 0.8334, 0.0005, 0.0566], ["Si", 0.6657, 0.1662, 0.0564], ["Si", 0.8334, 0.5003, 0.0562], ["Si", 0.9996, 0.8332, 0.0562], ["Si", 0.9995, 0.3334, 0.0564], ["C", 0.1667, 0.5, 0.0705], ["C", 0.3333, 0.8333, 0.0705], ["C", 0.1667, 1.0, 0.0705], ["C", 0.3333, 0.3333, 0.0705], ["C", 0.5, 0.6667, 0.0705], ["C", 0.5, 0.1667, 0.0705], ["C", 0.6667, 0.5, 0.0705], ["C", 0.8333, 0.8333, 0.0705], ["C", 0.6667, 1.0, 0.0705], ["C", 0.8333, 0.3333, 0.0705], ["C", 0.0, 0.6667, 0.0705], ["C", 0.0, 0.1667, 0.0705], ["Si", 0.1667, 0.5, 0.1129], ["Si", 0.3333, 0.8333, 0.1129], ["Si", 0.1667, 1.0, 0.1129], ["Si", 0.3333, 0.3333, 0.1129], ["Si", 0.5, 0.6667, 0.1129], ["Si", 0.5, 0.1667, 0.1129], ["Si", 0.6667, 0.5, 0.1129], ["Si", 0.8333, 0.8333, 0.1129], ["Si", 0.6667, 1.0, 0.1129], ["Si", 0.8333, 0.3333, 0.1129], ["Si", 0.0, 0.6667, 0.1129], ["Si", 0.0, 0.1667, 0.1129], ["C", 0.1667, 0.6667, 0.1271], ["C", 0.3333, 0.0, 0.1271], ["C", 0.1667, 0.1667, 0.1271], ["C", 0.3333, 0.5, 0.1271], ["C", 0.5, 0.8333, 0.1271], ["C", 0.5, 0.3333, 0.1271], ["C", 0.6667, 0.6667, 0.1271], ["C", 0.8333, 0.0, 0.1271], ["C", 0.6667, 0.1667, 0.1271], ["C", 0.8333, 0.5, 0.1271], ["C", 0.0, 0.8333, 0.1271], ["C", 0.0, 0.3333, 0.1271], ["Si", 0.1667, 0.6667, 0.1694], ["Si", 0.3333, 0.0, 0.1694], ["Si", 0.1667, 0.1667, 0.1694], ["Si", 0.3333, 0.5, 0.1694], ["Si", 0.5, 0.8333, 0.1694], ["Si", 0.5, 0.3333, 0.1694], ["Si", 0.6667, 0.6667, 0.1694], ["Si", 0.8333, 0.0, 0.1694], ["Si", 0.6667, 0.1667, 0.1694], ["Si", 0.8333, 0.5, 0.1694], ["Si", 0.0, 0.8333, 0.1694], ["Si", 0.0, 0.3333, 0.1694], ["C", 1.0, 0.5, 0.1834], ["C", 0.1667, 0.8333, 0.1834], ["C", 0.0, 0.0, 0.1834], ["C", 0.1667, 0.3333, 0.1834], ["C", 0.3333, 0.6667, 0.1834], ["C", 0.3333, 0.1667, 0.1834], ["C", 0.5, 0.5, 0.1834], ["C", 0.6667, 0.8333, 0.1834], ["C", 0.5, 1.0, 0.1834], ["C", 0.6667, 0.3333, 0.1834], ["C", 0.8333, 0.6667, 0.1834], ["C", 0.8333, 0.1667, 0.1834], ["Si", 1.0, 0.5, 0.2258], ["Si", 0.1667, 0.8333, 0.2258], ["Si", 0.0, 0.0, 0.2258], ["Si", 0.1667, 0.3333, 0.2258], ["Si", 0.3333, 0.6667, 0.2258], ["Si", 0.3333, 0.1667, 0.2258], ["Si", 0.5, 0.5, 0.2258], ["Si", 0.6667, 0.8333, 0.2258], ["Si", 0.5, 1.0, 0.2258], ["Si", 0.6667, 0.3333, 0.2258], ["Si", 0.8333, 0.6667, 0.2258], ["Si", 0.8333, 0.1667, 0.2258], ["C", 0.1667, 0.6667, 0.24], ["C", 0.3333, 0.0, 0.24], ["C", 0.1667, 0.1667, 0.24], ["C", 0.3333, 0.5, 0.24], ["C", 0.5, 0.8333, 0.24], ["C", 0.5, 0.3333, 0.24], ["C", 0.6667, 0.6667, 0.24], ["C", 0.8333, 0.0, 0.24], ["C", 0.6667, 0.1667, 0.24], ["C", 0.8333, 0.5, 0.24], ["C", 0.0, 0.8333, 0.24], ["C", 0.0, 0.3333, 0.24], ["H", 0.1667, 0.6667, 0.264], ["H", 0.3333, 0.0, 0.264], ["H", 0.1667, 0.1667, 0.264], ["H", 0.3333, 0.5, 0.264], ["H", 0.5, 0.8333, 0.264], ["H", 0.5, 0.3333, 0.264], ["H", 0.6667, 0.6667, 0.264], ["H", 0.8333, 0.0, 0.264], ["H", 0.6667, 0.1667, 0.264], ["H", 0.8333, 0.5, 0.264], ["H", 0.0, 0.8333, 0.264], ["H", 0.0, 0.3333, 0.264], ["Tm", 0.4225, 0.0543, 0.7484], ["O", 0.2279, 0.6394, 0.7007], ["O", 0.4087, 0.3882, 0.7726], ["Tm", 0.0149, 0.8529, 0.9349], ["Tm", 0.2934, 0.4955, 0.6792], ["Tm", 0.0507, 0.6563, 0.6827], ["Tm", 0.0777, 0.5665, 0.8007], ["O", 0.1736, 0.8348, 0.6514], ["O", 0.8278, 0.1691, 0.9643], ["O", 0.496, 0.6712, 0.7056], ["O", 0.4853, 0.5733, 0.8406], ["O", 0.354, 0.3892, 0.712], ["O", 0.1981, 0.5364, 0.8358], ["O", 0.1696, 0.8361, 0.9632], ["O", 0.6507, 0.5017, 0.7092], ["O", 0.9858, 0.6631, 0.9072], ["Tm", 0.5942, 0.8996, 0.8026], ["Tm", 0.083, 0.3905, 0.8769], ["O", 0.0068, 0.5067, 0.9634], ["O", 0.3367, 0.6595, 0.9636], ["O", 0.2244, 0.7564, 0.7777], ["Tm", 0.7099, 0.8139, 0.8704], ["O", 0.8333, 0.671, 0.9615], ["Tm", 0.3775, 0.6826, 0.8647], ["O", 0.408, 0.2099, 0.8578], ["Tm", 0.3393, 0.487, 0.8033], ["Tm", 0.887, 0.043, 0.6836], ["O", 0.7784, 0.6663, 0.763], ["Tm", 0.4694, 0.8399, 0.6817], ["O", 0.9894, 0.4806, 0.6505], ["Tm", 0.9634, 0.8918, 0.7407], ["O", 0.4396, 0.9857, 0.9056], ["O", 0.4787, 0.9898, 0.9636], ["O", 0.6162, 0.2611, 0.7547], ["Tm", 0.8215, 0.3117, 0.6776], ["O", 0.917, 0.4732, 0.7118], ["Tm", 0.2401, 0.2186, 0.744], ["O", 0.3618, 0.1376, 0.7119], ["O", 0.4543, 0.8998, 0.728], ["Tm", 0.7828, 0.4799, 0.7434], ["O", 0.6356, 0.3649, 0.9041], ["O", 0.8387, 0.8907, 0.9097], ["Tm", 0.7784, 0.6546, 0.8125], ["O", 0.1822, 0.2964, 0.9024], ["Tm", 0.9582, 0.0702, 0.8127], ["Tm", 0.5386, 0.566, 0.7417], ["Tm", 0.4824, 0.3201, 0.6824], ["O", 0.1469, 0.3212, 0.9632], ["O", 0.0069, 0.995, 0.6507], ["Tm", 0.6681, 0.7001, 0.9386], ["O", 0.8515, 0.6647, 0.6526], ["O", 0.136, 0.9633, 0.8957], ["O", 0.5042, 0.0063, 0.652], ["O", 0.7786, 0.1182, 0.794], ["Tm", 0.5066, 0.1772, 0.9361], ["O", 0.0652, 0.8192, 0.712], ["O", 0.6774, 0.3334, 0.9634], ["O", 0.3418, 0.1718, 0.962], ["O", 0.838, 0.1617, 0.6497], ["Tm", 0.5809, 0.441, 0.8655], ["O", 0.9984, 0.0075, 0.9636], ["Tm", 0.214, 0.9135, 0.8064], ["O", 0.0728, 0.0839, 0.7106], ["Tm", 0.8546, 0.4512, 0.9293], ["Tm", 0.4507, 0.0271, 0.8611], ["O", 0.6576, 0.3304, 0.6526], ["O", 0.6772, 0.4268, 0.8244], ["Tm", 0.1919, 0.1457, 0.8696], ["Tm", 0.9626, 0.1554, 0.935], ["O", 0.3317, 0.1703, 0.6503], ["O", 0.0236, 0.1267, 0.7677], ["O", 0.4948, 0.5087, 0.9616], ["Tm", 0.9339, 0.2632, 0.7554], ["Tm", 0.1779, 0.0051, 0.6803], ["O", 0.8796, 0.4129, 0.7799], ["O", 0.9097, 0.3028, 0.9056], ["O", 0.7977, 0.8487, 0.7102], ["O", 0.2611, 0.8355, 0.8505], ["O", 0.7872, 0.6708, 0.8613], ["Tm", 0.0349, 0.7778, 0.8666], ["O", 0.4918, 0.4981, 0.6529], ["O", 0.5321, 0.6582, 0.8985], ["O", 0.8489, 0.1835, 0.7125], ["Tm", 0.6699, 0.2537, 0.7993], ["O", 0.6611, 0.8468, 0.9648], ["O", 0.1575, 0.3255, 0.651], ["Tm", 0.3085, 0.4779, 0.9352], ["O", 0.9982, 0.7054, 0.8167], ["O", 0.0852, 0.983, 0.8336], ["Tm", 0.3121, 0.6844, 0.7444], ["O", 0.161, 0.4584, 0.7692], ["O", 0.4737, 0.0334, 0.803], ["Tm", 0.6899, 0.6816, 0.6779], ["O", 0.7657, 0.86, 0.819], ["O", 0.2428, 0.5949, 0.9025], ["O", 0.5597, 0.8943, 0.8505], ["O", 0.4746, 0.6859, 0.7774], ["O", 0.3491, 0.6741, 0.6491], ["Tm", 0.3147, 0.8071, 0.9357], ["O", 0.2164, 0.0228, 0.7662], ["O", 0.6694, 0.849, 0.6533], ["O", 0.0662, 0.2313, 0.8447]]}, "definitions": "The barrier for holes is the channel's valence edge less the insulator's, and that for electrons is the insulator's conduction edge less the channel's. By our own rule, the glass's valence edge passes over one filled level for every 20 anions, which in oxides usually puts it 0.2 to 0.7 eV under the highest, and with nitrogen can put it further. Its conduction edge passes over up to as many empty levels that are spread over fewer than ten atoms.", "run_times": ["r²SCAN and HSE06 on the channel's crystal in our DFT code (8 atoms): 8 s on 16 vCPUs (Intel Xeon).", "melt, quench and vibrations of the glass with PET-MAD, 6 runs (100 atoms): 1,040 to 2,305 s each on 4 vCPUs (AMD EPYC, Intel Xeon).", "r²SCAN relaxation of the glass in our DFT code, 6 runs (100 atoms): 101 to 878 s each on 16 vCPUs (AMD EPYC, Intel Xeon).", "levels of the glass in our DFT code, once with HSE06 and twice with dielectric-dependent PBE0, 6 runs (100 atoms): 205 to 472 s each on 16 vCPUs (AMD EPYC, Intel Xeon).", "melt and quench of the insulator on the channel with PET-MAD, 10 runs (270 atoms): 822 to 1,929 s each on 16 vCPUs (AMD EPYC, Intel Xeon).", "r²SCAN relaxation of the stack in our DFT code, 10 runs (366 atoms): 177 to 464 s each on 16 vCPUs (AMD EPYC, Intel Xeon)."]}